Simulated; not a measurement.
{"formula": "SiO2", "space_group": "C2/c", "property": "point defect", "of": {"defect": "S on O's site", "site": ["O", "8f", 0.209, 0.4617, 0.977]}, "method": {"name": "HSE06 supercell at one k-point, with the atoms held where r²SCAN left them after a search in PBEsol, and corrected for its size", "program": "VASP 6.6.1, with our DFT code for the band gap and the permittivities, and pydefect 0.10.1 for the correction"}, "notes": ["An electron that might trap itself beside it wasn't sought. Only the nearest neighbours are listed, so longer bonds may be left out.", "The remaining notes are on the crystal's structure and ground state.", "The measured crystal that matches it was made under high pressure, and may be only metastable at normal pressure.", "A real form can lie above another if it is made at high pressure or temperature. DFT can also misrank two forms, as r²SCAN puts rutile above anatase, and hcp Co above bcc.", "The gap in r²SCAN is typically 20 to 30% too narrow, by our tests."], "caution": "Some of these results are doubtful; see the notes after them.", "structure": {"cell": {"a": 7.148, "b": 12.396, "c": 7.134, "beta": 119.56}, "sites": [["Si", "8f", 0.1822, 0.1415, 0.0725], ["Si", "8f", 0.216, 0.4081, 0.4588], ["O", "4c", 0.25, 0.25, 0], ["O", "4e", 0, 0.3659, 0.25], ["O", "8f", 0.0759, 0.1261, 0.5606], ["O", "8f", 0.209, 0.4617, 0.977], ["O", "8f", 0.2343, 0.3536, 0.6721]], "relaxed_in": "r²SCAN", "starting_structure": "a measured one from the Crystallography Open Database"}, "values": {"host_band_gap_eV": 7.71, "stable_charges": null, "transition_levels": [{"charges": "+2/+1", "above_valence_band_eV": 0.6, "below_conduction_band_eV": 7.11}, {"charges": "+1/0", "above_valence_band_eV": 1.56, "below_conduction_band_eV": 6.15}, {"charges": "0/-2", "above_valence_band_eV": null, "below_conduction_band_eV": null}]}, "ground_state": {"method": "r²SCAN", "program": "our DFT code", "energy_above_hull_meV_per_atom": 14, "magnetic_order": "none"}, "notes_on_the_results": {"notes": ["Charges from +2 to −2 were calculated, in a supercell of 96 atoms whose images lie 11.3 Å apart. There, at one mean-value k-point, away from Γ, VASP relaxed 19 defect structures with PBEsol, and then, with r²SCAN, the best at each charge that the defect held. A relaxation stops, often at its first step in the second functional, once it is predicted to gain under 4 meV more in the first or 8 meV in the second, and that gain is counted. One that runs out of steps may have up to 50 meV left. The size correction (after Kumagai and Oba) uses a static permittivity of 5.0 to 5.2 by axis. Of three sites it is on the one that is lowest at a charge of 0, by 0.30 and 1.06 eV in PBEsol. Its other charges were started only there, and on another site its levels may differ. Of the five sites that O has, only three were calculated.", "VASP then ran HSE06 on five of the defect's structures and on the perfect cell, with the atoms held. Those are the states that were stable in r²SCAN or might become so, and the hybrid hasn't tested any other charge. The valence-band top is the perfect cell's highest level, moved by r²SCAN's step from its k-point to the true top, and the gap of 7.7 eV is HSE06's by our DFT code.", "The study in r²SCAN has these doubts. At a charge of −2 the last two electrons are bound hardly more deeply, if at all, than a pair that the perfect crystal holds by itself. So they may well be the host's, and that charge isn't counted. Whether a charge more negative than 0 is stable isn't known, since that turns on an energy that this method can't give. The hybrid ran only on its structures, so a level beside a charge of −2 isn't settled here either.", "As the Fermi level rises through the gap, the defect's charge seems to go from +2 to +1, then 0, then −2. (+2/+1) lies 0.60 eV above the valence-band top and 7.11 eV below the conduction-band bottom. (+1/0) lies 1.56 eV above the valence-band top and 6.15 eV below the conduction-band bottom. (0/−2) isn't settled, and came out 7.56 eV above the valence-band top and 0.14 eV below the conduction-band bottom. It takes more than one electron at once (negative U), and there the charge −1 lies 0.60 eV higher.", "At a charge of 0, it has 2 Si at 2.07 Å, where O had 2 Si at 1.62 Å, and lies 0.4 Å off the site. At a charge of +1, with one unpaired electron and 74% of the atoms' spin on one S, it has 2 Si at 2.17 Å, where O had 2 Si at 1.62 Å, and lies 0.4 Å off the site. At a charge of −2, it has 2 Si at 2.03 to 2.18 Å, where O had 2 Si at 1.62 Å, and lies 0.3 Å off the site, and one O atom has moved 1.1 Å off its site. At a charge of +2, it has 1 O at 1.78 Å, where O had 2 Si at 1.62 Å (of which 2 Si are now 2.25 to 2.29 Å away), and lies 0.7 Å off the site, and one O atom has moved 0.8 Å towards the defect's site.", "At a charge of +2, HSE06 leaves a force of 0.8 eV/Å, net of any in the perfect cell, on an atom, so that state might gain up to some tenths of an eV by relaxing.", "That near the conduction-band bottom, and at so high a charge, (0/−2) may not lie in the gap at all, given the error of the correction for the cell's size.", "In the study in r²SCAN, the last hole at a charge of +2 is bound hardly more deeply, if at all, than one that traps itself in the perfect crystal, which gains 0.60 eV with its self-interaction avoided. So it may belong or pass to the host, and that charge may not be stable. HSE06 often makes so wide a gap too narrow, by a few tenths of an eV or, in the widest, by over 2 eV, so levels may lie further from one edge or both than is given, and one just inside the true gap may be missed.", "The remaining notes are on the crystal's structure and ground state.", "The crystal lies 14 meV per atom above another structure of this formula, a measured one (COD 9005017) in space group P3_221."], "on_the_method": {"known_error": "This sort of defect wasn't checked systematically, but donors' levels deeper than 0.1 eV were 0.3 eV from measured ones on average, and anion vacancies' 0.5 eV."}}, "run_times": {"this_property": ["Our DFT code, r²SCAN single point (24 atoms, 40 k-points): 9 s on 4 vCPUs (Intel Xeon Platinum 8488C).", "Our DFT code, HSE06 single point with band energies (24 atoms, 3×3×3 k-mesh, bands at 1 k-point): 50 s on 16 vCPUs (Intel Xeon).", "Our DFT code, r²SCAN single point with band energies (24 atoms, 4×4×4 k-mesh, bands at 4 k-points): 15 s on 4 vCPUs (Intel Xeon 6975P-C).", "Our DFT code, r²SCAN DFPT Γ-point phonons, permittivity and Born charges with their ground state (24 atoms, 40 k-points, further k-points of its own for the field's response): 2.4 min on 4 vCPUs (Intel Xeon 6975P-C).", "pydefect, finite-size charge corrections, 21 runs: 2 to 3 s each on 4 vCPUs, summing to 47 s.", "Its runs, timed or not, include those on the perfect crystal, and the semilocal search for the defect's structures."]}}